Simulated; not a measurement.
{"formula": "UH12C8O6", "space_group": "P-1", "property": "Seebeck coefficient against doping and temperature", "of": {"carriers": "holes"}, "method": {"name": "Boltzmann equation at a constant relaxation time, on HSE06's bands with spin–orbit coupling, as our own script fitted them to its levels and r²SCAN's", "program": "The DFT code and BoltzTraP2 26.3.1", "known_error": "In our only tests with gaps over 1 eV in r²SCAN, on three oxides and TiCoSb, whose gaps reach 2.2 eV, it fell short of all 14 measured coefficients, typically by a third. Our checks add no k-points between the lines that a note describes, so a value can occasionally be off by several times what they show, above all where many bands cross near an edge, as in a supercell."}, "notes": ["Each mass is that of one parabolic band with as many holes and the same conductivity or Seebeck coefficient.", "While one sign of carrier conducts, the coefficient depends on how the relaxation time changes with energy, and not on its length. The second set of values has scattering in proportion to the density of states, which in doped crystals missed measurements by more, nearly always falling short, and sometimes had the wrong sign.", "The highest power factor is sought among the dopings of 10¹⁷ to 10²¹ per cm³ that give the coefficient the carriers' own sign, and leave the Fermi level within 0.5 eV of the gap.", "Doping only moves the Fermi level in the static crystal's bands, which is crude at 10²¹ per cm³. Phonon drag and polarons are left out, and whether the crystal can be so doped or so heated isn't calculated.", "The remaining notes are on the crystal's structure and ground state.", "The gap in r²SCAN+rVV10 is typically 20 to 30% too narrow, by our tests.", "With spin–orbit coupling a gap in r²SCAN+rVV10 is usually too narrow, so it needn't be nearer the real one than the gap without."], "caution": "Some of these results are doubtful; see the notes after them.", "structure": {"cell": {"a": 4.365, "b": 5.372, "c": 10.487, "alpha": 80.05, "beta": 80.95, "gamma": 85.37}, "sites": [["U", "1a", 0, 0, 0], ["H", "2i", 0.1954, 0.7815, 0.6845], ["H", "2i", 0.2144, 0.5681, 0.3398], ["H", "2i", 0.213, 0.1805, 0.5163], ["H", "2i", 0.2975, 0.5913, 0.5626], ["H", "2i", 0.3056, -0.0017, 0.3908], ["H", "2i", 0.3145, 0.3812, 0.2198], ["C", "2i", 0.3932, 0.6966, 0.6264], ["C", "2i", 0.4092, 0.096, 0.456], ["C", "2i", 0.416, 0.4822, 0.2838], ["C", "2i", 0.4157, 0.3063, 0.8027], ["O", "2i", 0.0502, 0.738, 0.9161], ["O", "2i", 0.149, 0.2553, 0.7877], ["O", "2i", 0.4654, 0.8295, 0.1016]], "relaxed_in": "r²SCAN+rVV10", "starting_structure": "a measured one from the Crystallography Open Database"}, "values": {"net_doping_per_cm3": [1e+18, 1e+19, 1e+20, 1e+21], "seebeck_coefficient_microvolt_per_K": {"300 K": [685, 486, 290, 110], "600 K": [746, 548, 350, 151], "900 K": [772, 573, 375, 173]}, "seebeck_coefficient_with_scattering_by_density_of_states_microvolt_per_K": {"300 K": [634, 436, 240, 60], "600 K": [710, 511, 314, 122], "900 K": [749, 550, 352, 156]}, "seebeck_coefficient_by_axis_microvolt_per_K": {"best conducting": {"300 K": [681, 483, 286, 105], "600 K": [742, 544, 345, 147], "900 K": [767, 568, 370, 168]}, "second": {"300 K": [706, 507, 312, 132], "600 K": [765, 567, 369, 169], "900 K": [791, 592, 394, 193]}, "third": {"300 K": [null, null, null, null], "600 K": [null, null, null, null], "900 K": [null, null, null, null]}}, "conductivity_over_relaxation_time_1e18_per_ohm_m_s": {"300 K": [0.018, 0.18, 1.8, 15], "600 K": [0.012, 0.12, 1.2, 11], "900 K": [0.0089, 0.089, 0.87, 7.7]}, "conductivity_over_relaxation_time_by_axis_1e18_per_ohm_m_s": {"best conducting": {"300 K": [0.046, 0.46, 4.5, 37], "600 K": [0.031, 0.31, 3.0, 26], "900 K": [0.022, 0.22, 2.1, 19]}, "second": {"300 K": [0.0072, 0.072, 0.72, 7.0], "600 K": [0.0059, 0.059, 0.58, 5.4], "900 K": [0.0046, 0.046, 0.45, 4.2]}, "third": {"300 K": [null, null, null, null], "600 K": [null, null, null, null], "900 K": [null, null, null, null]}}, "fermi_level_below_the_valence_band_top_eV": {"300 K": [-0.14, -0.08, -0.02, 0.06], "600 K": [-0.35, -0.23, -0.11, 0.03], "900 K": [-0.57, -0.39, -0.21, -0.02]}, "conductivity_mass_in_electron_masses": {"300 K": [1.6, 1.6, 1.6, 1.9], "600 K": [2.3, 2.3, 2.3, 2.7], "900 K": [3.2, 3.2, 3.2, 3.7]}, "seebeck_mass_in_electron_masses": {"300 K": [4.4, 4.4, 4.4, 4.0], "600 K": [3.5, 3.5, 3.5, 3.1], "900 K": [2.9, 2.9, 2.8, 2.5]}, "highest_power_factor_over_relaxation_time_1e10_W_per_m_K2_s": {"300 K": 21, "600 K": 26, "900 K": 24}, "doping_at_that_power_factor_per_cm3": {"300 K": 4e+20, "600 K": 6e+20, "900 K": 7e+20}, "seebeck_coefficient_at_that_power_factor_microvolt_per_K": {"300 K": 168, "600 K": 191, "900 K": 201}, "gap_of_these_bands_eV": 4.21}, "ground_state": {"method": "r²SCAN+rVV10", "program": "dft", "energy_above_hull_meV_per_atom": 107, "magnetic_order": "none"}, "notes_on_the_results": {"notes": ["Those differ slightly, which adds to the error of any difference between the runs, and can by itself fail a check.", "The bands are r²SCAN's, corrected by a fit to HSE06's own levels at 63 k-points. Near the edges the fit misses a point that is left out of it by about 9 meV, on average.", "The bands have a gap of 4.21 eV, against a gap of 2.41 eV in r²SCAN with spin–orbit coupling. HSE06 places f bands only roughly, so these results would be unreliable if the narrow f bands of U lay near a band edge, which this calculation doesn't tell.", "Within 0.3 eV of their top, the valence bands have maxima at the zone-boundary point k = (0, 0, 0.5) (one valley) and at the zone-boundary point k = (0.5, 0, 0) (one valley, 0.07 eV lower). Here k is in the reciprocal axes of the conventional cell. Valleys with a barrier of under 15 meV between them count as one. Where two bands cross, the interpolation can make the crossing look like a valley.", "The sums count the calculated bands' states within 1.2 eV of the band edges, with BoltzTraP2's limit on the Fermi function's argument (fd._FD_XMAX) set to 60. For the second set, our script finds the mean squared velocity at each energy in bins of 0.005 meV, on up to eight randomly shifted k-meshes.", "BoltzTraP2 interpolated the bands from 2,157 k-points that symmetry leaves distinct, and misses further points near the edges by about 1 meV. The crystal's lattice planes lie up to 10.2 Å apart, so each k-point near a band edge was put on a line of 12 across the zone, at right angles to those planes. As a check, the sums were repeated with lines of half as many, and with a Fourier series that is smoother from one line to the next, each time with other random shifts. That changes the given tables of Seebeck coefficients and conductivities by 1% or less, with a coefficient's size taken as at least 86 μV/K and at most 500. The values along an axis are null wherever it conducts under 2% as well as the best, since the fit's errors of a few meV can exceed the bands' own dispersion along it.", "The values without an axis are for grains of all orientations side by side. In so low a symmetry the axes are the conductivity's principal ones, which are found anew at each doping and temperature. It can conduct under 5% as well along the third as it does at best, so the coefficient there is of little use.", "The remaining notes are on the crystal's structure and ground state.", "Its volume ends 6% smaller than in the measured structure from which it began. The calculation leaves out thermal and zero-point expansion."]}, "run_times": {"this_property": ["r²SCAN single point, 2 runs (27 atoms): 5 s (48 k-points) and 12 s (180 k-points) on 16 vCPUs (AMD EPYC).", "r²SCAN single point with band energies, 2 runs (27 atoms, 48 k-points): 8 s (bands at 37 k-points) and 14 s (bands at 147 k-points) on 16 vCPUs (AMD EPYC).", "r²SCAN+SOC single point with band energies, 7 runs (27 atoms, 48 k-points): from 16 s (bands at 10 k-points) to 44 s (bands at 132 k-points) on 16 vCPUs (AMD EPYC), summing to 3.8 min.", "Gaussian-process model of a hybrid's correction to the bands, 4 runs: 1 to 6 s each on 4 vCPUs (Intel Xeon), summing to 14 s.", "HSE06+SOC single point with band energies, 3 runs (27 atoms, 18 k-points, light settings): from 9.9 min (bands at 16 k-points) to 19 min (bands at 21 k-points) on 16 vCPUs (AMD EPYC), summing to 39 min.", "r²SCAN+SOC single point with band energies, 11 runs (27 atoms, 48 k-points): from 1.8 min (bands at 141 k-points) to 6.5 min (bands at 140 k-points) on 16 vCPUs (Intel Xeon), summing to 47 min.", "BoltzTraP2, band interpolation and Boltzmann transport, 3 runs (27 atoms, 12 bands): from 38 s to 62 s (both of those: 2,157 irreducible k-points) on 4 vCPUs (AMD EPYC), summing to 2.5 min.", "BoltzTraP2, band interpolation and search for valleys (27 atoms, 12 bands, 620 irreducible k-points): 6 s on 4 vCPUs (AMD EPYC).", "Together these used 24 vCPU-hours."]}}